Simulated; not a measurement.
{"formula": "ZrCr5P3", "space_group": "P2_1/m", "property": "altermagnetism and spin splitting", "method": {"name": "r²SCAN", "program": "dft", "known_error": "Its classing of a given order agreed with a second analysis for all 137 antiferromagnets in our tests, so it is as sure as the calculated order and structure."}, "notes": ["These values belong to the calculated collinear order, which may well not be the real one, and another order would have others.", "The remaining notes are on the crystal's structure and ground state.", "r²SCAN puts the magnetic metals Cr, Fe and Co too low in energy beside many of their compounds, so one that has been made can seem unstable, most of all where that element is among its competing phases.", "r²SCAN can give a metal moments that are too large, or that the real one lacks, and can choose the wrong order.", "r²SCAN's large moments on Cr made several metals' volumes over 5% too large in our tests."], "values": {"is_altermagnet": false, "largest_spin_moment_within_a_sphere_μB": 2.53}, "structure": {"cell": {"a": 7.07, "b": 3.633, "c": 9.468, "beta": 99.87}, "sites": [["Zr", "2e", 0.1941, 0.25, 0.2789], ["Cr", "2e", 0.088, 0.25, 0.5928], ["Cr", "2e", 0.3723, 0.25, 0.0057], ["Cr", "2e", 0.4598, 0.25, 0.5778], ["Cr", "2e", 0.6828, 0.25, 0.2258], ["Cr", "2e", 0.8633, 0.25, 0.9932], ["P", "2e", 0.087, 0.25, 0.8344], ["P", "2e", 0.5699, 0.25, 0.8275], ["P", "2e", 0.7632, 0.25, 0.492]], "relaxed_in": "r²SCAN", "starting_structure": "a measured one from the Crystallography Open Database"}, "ground_state": {"method": "r²SCAN", "program": "dft", "energy_above_hull_meV_per_atom": 6, "magnetic_order": "antiferromagnetic"}, "notes_on_the_results": {"notes": ["In the calculated order, spins are opposed in all of the Cr2–Cr5 pairs at 2.47 Å and in all of the Cr3–Cr3 pairs at 2.47 Å. An element's sites are numbered as they come in the structure. The real crystal's pattern can be another.", "It isn't an altermagnet, since a translation takes one spin's atoms to the other's, which makes the two spins' bands the same at every k-point. None of the orders that were searched is one."]}}